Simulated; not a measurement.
{"formula": "YCo3O6", "space_group": "C2/m", "property": "phonon spectrum", "method": {"name": "harmonic phonons by finite displacements in r²SCAN+U", "program": "The DFT code for the forces and phonopy 4.13 for the interpolation, with our own scripts for the force constants and sums", "known_error": "In our tests of r²SCAN on insulators without moments, the highest optical frequency at Γ, without any longitudinal shift, was typically 1.3% from the measured one (91 crystals) and the entropy at 298 K 1.2% (62), with nine in ten within about 6 and 4%, but one soft polar mode was 30% too low."}, "notes": ["The force constants are from frozen waves at 14 distinct wavevectors, on a superlattice that is at least 10 Å across.", "The LO–TO splitting is from Born charges and ε∞ found by perturbation theory with r²SCAN+U.", "The optical frequencies at Γ are without the shift of the longitudinal modes.", "The sums over the modes are given whether or not the crystal survives to each temperature, and leave out anharmonicity and thermal expansion.", "An instability between the calculated wavevectors could be missed, as could a weak one to a uniform strain.", "The Debye temperature is that of a Debye spectrum with the same mean frequency, and can lie far from the usual one, which rests on the sound waves.", "The dispersion's lines are in the reciprocal axes of the conventional cell, and run from Γ up to the wave that doubles the primitive cell. A point with * is interpolated, which is least sure for the lowest branches, and can make a real mode imaginary. At ζ = 0 the longitudinal modes have their shift for that direction.", "Wavevectors q are in the reciprocal axes of the conventional cell. After ≡ comes the shortest equivalent one.", "The remaining notes are on the crystal's structure and ground state.", "In a compound of low-spin Fe, Co or Ni without moments, the gap in r²SCAN+U can be too wide as well as too narrow."], "values": {"has_imaginary_modes": false, "highest_frequency_cm-1": 713, "optical_frequencies_at_gamma_cm-1": [144, 147, 236, 285, 293, 392, 396, 396, 399, 486, 491, 492, 496, 496, 506, 530, 543, 546, 556, 570, 572, 574, 588, 610, 621, 624, 666], "highest_longitudinal_frequency_at_gamma_cm-1": 713, "frequencies_at_zone_boundary_cm-1": {"q = (0, 0, 1/2)": [86, 88, 124, 126, 168, 269, 285, 293, 393, 394, 396, 399, 484, 490, 493, 495, 507, 515, 518, 525, 543, 552, 556, 574, 592, 601, 613, 635, 667, 700], "q = (1, 0, 0) ≡ (0, 1, 0)": [92, 151, 157, 190, 219, 244, 246, 286, 299, 305, 333, 435, 470, 492, 518, 518, 524, 539, 542, 552, 553, 553, 555, 557, 573, 588, 589, 641, 661, 696], "q = (1/2, 1/2, 0)": [103, 137, 179, 194, 228, 239, 240, 288, 301, 312, 326, 438, 469, 495, 516, 516, 525, 536, 538, 546, 551, 557, 559, 565, 573, 581, 623, 639, 657, 683], "q = (1/2, 1/2, 1/2)": [105, 122, 184, 195, 214, 238, 241, 283, 300, 310, 331, 440, 470, 492, 508, 523, 524, 538, 544, 544, 554, 556, 559, 567, 573, 588, 589, 649, 654, 681], "q = (1, 0, 1/2) ≡ (0, 1, 1/2)": [107, 136, 191, 195, 201, 236, 249, 291, 298, 305, 342, 435, 469, 493, 506, 520, 522, 526, 539, 546, 556, 563, 564, 568, 576, 581, 620, 650, 656, 658]}, "dispersion_cm-1": {"(ζ, 0, 0)": {"ζ = 0": [0, 0, 0, 147, 157, 243, 285, 293, 392, 396, 396, 399, 486, 491, 492, 496, 497, 506, 530, 543, 546, 555, 570, 572, 580, 609, 621, 624, 666, 707], "ζ = 1/2": [129, 136, 162, 196, 214, 248, 263, 275, 280, 296, 383, 400, 490, 497, 505, 516, 524, 526, 542, 543, 544, 552, 559, 575, 575, 583, 628, 643, 643, 692], "ζ = 1": [92, 151, 157, 190, 219, 244, 246, 286, 299, 305, 333, 435, 470, 492, 518, 518, 524, 539, 542, 552, 553, 553, 555, 557, 573, 588, 589, 641, 661, 696]}, "(0, ζ, 0)": {"ζ = 0": [0, 0, 0, 144, 162, 236, 285, 293, 392, 396, 396, 399, 486, 491, 493, 496, 497, 506, 530, 543, 548, 555, 570, 574, 588, 603, 610, 624, 666, 713], "ζ = 1/2": [64, 97, 134, 152, 196, 227, 263, 282, 335, 336, 401, 423, 476, 486, 500, 514, 521, 528, 530, 541, 552, 557, 565, 571, 580, 596, 599, 631, 660, 707], "ζ = 1": [92, 151, 157, 190, 219, 244, 246, 286, 299, 305, 333, 435, 470, 492, 518, 518, 524, 539, 542, 552, 553, 553, 555, 557, 573, 588, 589, 641, 661, 696]}, "(0, 0, ζ)": {"ζ = 0": [0, 0, 0, 144, 147, 285, 293, 324, 392, 396, 396, 399, 486, 491, 492, 496, 497, 506, 530, 543, 546, 555, 570, 572, 575, 588, 621, 624, 666, 701], "ζ = 1/4*": [51, 55, 102, 139, 139, 289, 289, 304, 393, 395, 396, 400, 486, 488, 493, 496, 501, 508, 526, 535, 547, 551, 560, 573, 585, 595, 620, 629, 666, 701], "ζ = 1/2": [86, 88, 124, 126, 168, 269, 285, 293, 393, 394, 396, 399, 484, 490, 493, 495, 507, 515, 518, 525, 543, 552, 556, 574, 592, 601, 613, 635, 667, 700]}}, "density_of_states": {"bin_width_cm-1": 40, "percent_of_modes": [0, 1, 4, 5, 4, 5, 6, 6, 3, 3, 4, 2, 12, 21, 12, 5, 5, 3]}, "mean_frequency_cm-1": 436, "mean_frequency_by_element_cm-1": {"Y": 170, "Co": 357, "O": 520}, "debye_temperature_of_the_mean_frequency_K": 836, "widest_gap_cm-1": 29, "branch_groups": [{"branches": 12, "range_cm-1": [0, 440], "kinetic_energy_percent": {"Co": 55, "Y": 25, "O": 21}}, {"branches": 18, "range_cm-1": [469, 713], "kinetic_energy_percent": {"O": 86, "Co": 14}}], "zero_point_energy_meV_per_atom": 81.1, "vibrational_free_energy_meV_per_atom": {"50 K": 81, "100 K": 80, "200 K": 75, "298 K": 64, "600 K": -3, "1000 K": -146}, "vibrational_entropy_J_per_K_mol_atoms": {"50 K": 0.5, "100 K": 2.4, "200 K": 7.9, "298 K": 13.8, "600 K": 28.0, "1000 K": 39.9}, "isochoric_heat_capacity_J_per_K_mol_atoms": {"50 K": 1.3, "100 K": 4.6, "200 K": 12.1, "298 K": 17.2, "600 K": 22.5, "1000 K": 24.0}, "isochoric_specific_heat_at_298_K_J_per_g_K": 0.475, "mean_on_site_force_constant_N_per_m": {"Y": 185, "Co": 519, "O": 269}, "rms_displacement_along_one_axis_at_298_K_Å": {"Y": 0.068, "Co": 0.05, "O": 0.063}, "rms_displacement_along_one_axis_at_0_K_Å": {"Y": 0.036, "Co": 0.032, "O": 0.048}, "rms_displacement_by_axis_at_298_K_Å": {"Y": {"a": 0.074, "b": 0.074, "c": 0.056}, "Co": {"a": 0.047, "b": 0.047, "c": 0.055}, "O": {"a": 0.062, "b": 0.062, "c": 0.066}}}, "structure": {"cell": {"a": 4.877, "b": 8.441, "c": 5.483, "beta": 107.16}, "sites": [["Y", "2a", 0, 0, 0], ["Co", "2d", 0, 0.5, 0.5], ["Co", "4h", 0, 0.1685, 0.5], ["O", "4i", 0.2269, 0, 0.6914], ["O", "8j", 0.2325, 0.335, 0.6935]], "relaxed_in": "r²SCAN+U (U = 2.3 eV on Co)", "starting_structure": "a guess, made by putting other elements into another crystal's structure, and relaxing or resizing it with learned potentials"}, "ground_state": {"method": "r²SCAN+U", "program": "dft", "energy_above_hull_meV_per_atom": 20, "magnetic_order": "none"}, "notes_on_the_results": {"notes": ["The zone's boundary is listed only where a wave doubles the cell. The softest mode there has 68% of its kinetic energy on Co and 32% on O, and moves the atoms mostly along a."]}, "run_times": {"this_property": ["r²SCAN+U single point, 23 runs (10 atoms, 192 k-points): 7 to 12 s each on 4 vCPUs (AMD EPYC), summing to 4.1 min.", "r²SCAN+U single point, 157 runs: from 7 s (20 atoms, 96 k-points) to 1.9 min (40 atoms, 48 k-points) on 16 vCPUs, summing to 64 min.", "r²SCAN+U DFPT permittivity and Born charges with their ground state (10 atoms, 180 k-points, further k-points of its own for the field's response): 16 s on 16 vCPUs (AMD EPYC).", "phonopy, phonon spectrum and thermal properties from given force constants (10 atoms): 5 s on 4 vCPUs (AMD EPYC).", "phonopy, phonon density of states from given force constants (10 atoms): 4 s on 4 vCPUs (AMD EPYC).", "phonopy, phonon dispersion from given force constants (10 atoms): 2 s on 4 vCPUs (AMD EPYC).", "Together these used 17 vCPU-hours."]}}